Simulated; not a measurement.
{"molecule": "ZrCl(OEt)", "what": "The cross section and rate for the ionisation of chloro(ethoxo)zirconium by electrons, with its polarisability, in the gas", "formula": "C2H5ClOZr", "ligands": {"OEt": "ethoxo"}, "about": "Each species is calculated as one molecule in vacuum, in its lowest form found. Molecules are chosen to fill series, and some have never been made.", "series": ["The ions of MCl(OEt), in the gas", "The ions of ZrClX, in the gas", "The ions of ZrClₙ(OEt), in the gas", "The ions of ZrCl₂₋ₙ(OEt)ₙ, in the gas"], "method": {"structure": "The lowest form found of the neutral, a triplet, from starts that the learned potential OrbMol-v2 proposed. It was relaxed in ωB97X-D3(BJ), in PySCF.", "cross_section": "The binary-encounter-Bethe (BEB) model of Kim and Rudd (Phys. Rev. A 50, 3954), a formula with no fitted constant, on the binding and kinetic energies of Hartree–Fock orbitals from PySCF 2.15.1. Those are in def2-TZVP. The level with the largest share (62%) of the orbital that ωB97X-D3(BJ)'s ion lacks is moved to ωB97M-V's vertical ionisation energy, as is any that lies above that, and the others keep Hartree–Fock's energies, which are often too deep. The rates depend strongly on those levels, so they're rougher than the peak. It's the total over all the ions that a collision gives, but leaves out excitation followed by autoionisation. Orbitals of like energies are listed together. Atoms beyond Ne have that basis uncontracted, and SBKJC core potentials, after Huo and Kim (Chem. Phys. Lett. 319, 576). Ionisation from those cores is left out.", "on_G₀W₀'s_levels": "The same sum, on ωB97X-D3(BJ)'s orbitals in that basis, with their binding energies from PySCF's G₀W₀ (density-fitted, by analytic continuation), and with no level moved. Each estimates a band of the photoelectron spectrum, without spin–orbit coupling, though beyond about 20 eV a real band often breaks up into satellites. Levels that DFT puts deeper than 40 eV only keep DFT's energies, and are marked so. A level's make-up is Löwdin's, in the free atoms' orbitals. Each spin has levels of its own, which only roughly stand for the ion's multiplets.", "dipole_and_polarisability": "ωB97M-V without its VV10 term, in PySCF, with all electrons in x2c-TZVPPall and diffuse functions. The polarisability is the electronic part alone, from the dipole in small static fields."}, "checks_against_measurements": ["On 1 measured peak cross section of a transition metal's compound, BEB on Hartree–Fock's levels is off by 0.30 Å² (2.0%), but that is too few to judge. BEB on G₀W₀'s levels is off by 9.7%.", "The rates, and the cross sections away from the peak, aren't checked.", "On 23 measured first photoelectron bands of transition metals' compounds (mostly closed shells), G₀W₀ is off by a mean of 0.25 eV (2.6%) and at most 0.7 eV, which passes the limit of 5% that was set beforehand. Their deeper levels aren't checked.", "On 16 measured polarisabilities (of hydrides, halides, three metallocenes and OsO4), ωB97M-V is off by a mean of 0.31 Å³ (3.6%), which passes the limit of 6% that was set beforehand, as do its trends. It had no case like this one, so this counts as unchecked."], "doubts": ["Some of these results are doubtful; see the notes after them."], "vertical_ionisation_energy_eV": {"ωB97M-V": 6.61, "PBE0-D3(BJ)": 6.73, "r²SCAN-D4": 6.75, "B2GP-PLYP-D3(BJ)": 6.68, "CCSD(T)": 6.74}, "Hartree–Fock_orbitals_[binding_eV,kinetic_eV,electrons]": [[7.1, 17.0, 1], [8.8, 38.0, 1, "moved to the ionisation energy"], [12.0, 28.0, 3], [12.1, 25.0, 1], [12.3, 42.2, 4], [12.9, 28.6, 2], [14.6, 33.1, 4], [16.1, 44.1, 2], [17.5, 42.5, 2], [17.8, 29.6, 2], [22.9, 40.6, 2], [27.4, 39.8, 2], [28.2, 16.7, 2], [35.4, 68.5, 2], [39.9, 41.7, 2], [42.0, 41.1, 3], [42.6, 41.6, 1], [67.8, 27.7, 1], [69.3, 27.5, 1], [306.2, 436.0, 4], [559.1, 794.4, 2]], "BEB_cross_section_Å²": {"8 eV": 0.424, "10 eV": 1.16, "12 eV": 1.76, "15 eV": 3.54, "20 eV": 6.77, "30 eV": 11.1, "50 eV": 14.4, "70 eV": 15.1, "100 eV": 14.6, "200 eV": 11.5, "500 eV": 6.76, "1000 eV": 4.1}, "its_peak": {"eV": 72, "Å²": 15.1}, "BEB_rate_coefficient_for_Maxwellian_electrons_m³_per_s": {"kT = 2 eV": {"value": 1.3e-15, "with_the_methods'_highest_and_lowest_ionisation_energies": [1.2e-15, 1.3e-15]}, "kT = 3 eV": {"value": 6.3e-15, "with_the_methods'_highest_and_lowest_ionisation_energies": [6.1e-15, 6.3e-15]}, "kT = 5 eV": {"value": 2.9e-14, "with_the_methods'_highest_and_lowest_ionisation_energies": [2.8e-14, 2.9e-14]}, "kT = 10 eV": {"value": 1.2e-13, "with_the_methods'_highest_and_lowest_ionisation_energies": [1.2e-13, 1.2e-13]}}, "on_G₀W₀'s_levels": {"G₀W₀_levels_[binding_eV,kinetic_eV,electrons,make-up]": [[6.8, 18.7, 1, "60% Zr 5s, 35% Zr 4d"], [7.0, 37.4, 1, "91% Zr 4d"], [11.0, 42.5, 4, "41% O 2p, 33% Cl 3p"], [11.4, 30.2, 4, "64% Cl 3p"], [12.0, 29.0, 2, "76% Cl 3p"], [13.8, 33.3, 4, "48% C 2p, 34% H 1s"], [14.8, 43.0, 2, "52% C 2p, 32% O 2p"], [16.1, 43.7, 2, "38% O 2p, 36% C 2p"], [16.5, 28.9, 2, "57% C 2p, 24% H 1s"], [20.6, 42.0, 2, "31% C 2s, 30% H 1s"], [23.7, 16.8, 2, "86% Cl 3s"], [24.1, 41.3, 2, "47% C 2s, 25% H 1s"], [30.2, 69.6, 2, "58% O 2s"], [36.1, 41.3, 2, "100% Zr 4p"], [37.3, 40.7, 4, "95% Zr 4p"], [60.5, 27.8, 2, "98% Zr 4s", "DFT's"], [280.3, 435.5, 4, "99% C 1s", "DFT's"], [523.0, 793.8, 2, "100% O 1s", "DFT's"]], "BEB_cross_section_Å²": {"8 eV": 0.399, "10 eV": 1.11, "12 eV": 1.98, "15 eV": 4.19, "20 eV": 7.85, "30 eV": 12.6, "50 eV": 16.2, "70 eV": 16.9, "100 eV": 16.2, "200 eV": 12.7, "500 eV": 7.41, "1000 eV": 4.47}, "its_peak": {"eV": 70, "Å²": 16.9}, "BEB_rate_coefficient_for_Maxwellian_electrons_m³_per_s": {"kT = 2 eV": 1.3e-15, "kT = 3 eV": 6.9e-15, "kT = 5 eV": 3.3e-14, "kT = 10 eV": 1.4e-13}, "agreement": "Its first level, at 6.84 eV, is 3% above ωB97M-V's vertical ionisation energy. Its peak is 12% above that on Hartree–Fock's levels, and its rate at kT = 3 eV is 10% above theirs."}, "in_ωB97M-V": {"dipole_moment_D": 3.25, "mean_polarisability_Å³": 17.8}, "atoms_in_ωB97X-D3(BJ)_Å": "Zr 0.000 0.000 0.000; Cl -1.819 -1.345 -0.749; C -0.252 3.716 -1.088; C 1.028 3.053 -0.611; O 0.792 1.725 -0.207; H -0.998 3.727 -0.288; H -0.058 4.748 -1.393; H -0.669 3.176 -1.942; H 1.451 3.601 0.238; H 1.777 3.046 -1.410", "notes_on_the_results": {"doubts": ["The singlet of ZrCl(OEt) lies too close to its triplet to be sure of its spin.", "The lowest state of ZrCl(OEt)⁺ at the neutral's structure differs from the neutral's by more than one electron's orbital, so a spectrum's first strong band may be another's."]}, "run_times": ["ωB97X-D3(BJ) relaxations of a neutral species, with its vibrations, and its single points in four functionals and with spin–orbit coupling, and its ions at that structure, its Hartree–Fock orbitals and its dipole in small fields, in PySCF (10 atoms): 1,828 s on 8 vCPUs (AMD EPYC).", "ωB97X-D3(BJ) single points of a neutral and its cation, with the neutral's Hartree–Fock orbitals and G0W0 levels, in PySCF (10 atoms): 131 s on 4 vCPUs (Intel Xeon)."]}